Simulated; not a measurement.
{"material": "amorphous Sc₀.₆Ta₀.₄O₁.₉ on 4H-SiC", "family": "amorphous insulators on GaN and silicon carbide", "design": {"channel": "4H-SiC", "host": "Sc", "guest": "Ta", "share": 0.4, "nitrogen": 0}, "what": "one cell of amorphous Sc₀.₆Ta₀.₄O₁.₉", "formula": "Sc22Ta14O68", "method": "Quenched from the melt with the learned potential PET-MAD, which also gave the vibrations, and relaxed with its cell in r²SCAN (our DFT code). The gap with vibrations is from one snapshot, so its difference from the gap at rest is noisy. A gap is at Γ. It passes over one filled level for every 20 anions, and up to as many empty ones that are spread over fewer than ten atoms. The optical permittivity is from r²SCAN in VASP.", "check_against_measurements": {"summary": "Barriers for holes were compared with 18 photoemission values from three groups, mostly of simple oxides on GaN. A change of insulator within one group's values was 0.63 eV off, against 1.03 eV for predicting no change, but among the metal oxides alone it was hardly better than predicting no change. Barriers for electrons failed the same check (1.6 eV off, no better than no change), and oxynitrides, the interface's own dipole and the other properties are unchecked.", "properties": {"barrier for holes": {"bar": "missed, with an error in a change of 0.63 eV, where 0.5 was allowed and predicting no change gives 1.03", "least_change_taken_as_resolved": "0.65 eV"}}, "failed": {"barrier for electrons": "an error in a change of 1.63 eV, against a bar of 0.50 and 1.60 for predicting no change"}}, "known_limit": "Against 12 measured cases on GaN and SiC, ten of this method's conduction edges were within about 0.8 eV, as often high as low. MgO's was about 3 eV too low, and that of an oxide of Al and Ti 1.5 eV too high. So a change in the barrier for electrons between insulators was no better than predicting none.", "caveats": ["By our own rule, a cell is partly crystallised if its cations' strongest Bragg peak is over half a perfect crystal's. Glassy ones have 0.15 to 0.4 of it, and some lie between.", "The hybrid's gaps of these glasses can miss those of real films by about 2 eV either way. Silica's is 9.9 eV against a measured 8.9 (Afanas'ev and Stesmans, 2000), and MgO's barriers on GaN are 2.3 eV for holes and 0.1 for electrons, against a measured 1.2 and 2.8 (Supardan and colleagues, 2019)."], "quench_ps": 13.8, "partly_crystallised": false, "density_g_cm3": 5.28, "optical_permittivity_zz": 3.901, "gap_ev": {"r2scan": 4.114, "hse06": 5.216, "dielectric_dependent_pbe0": 6.045, "dielectric_dependent_pbe0_with_vibrations": 5.993}, "cations": {"Sc": {"anions_around": 6.091, "median_bond_angstrom": 2.118}, "Ta": {"anions_around": 5.429, "median_bond_angstrom": 1.937}}, "largest_force_left_ev_angstrom": 0.055, "structure_from_learned_potential": {"lattice_angstrom": [[11.349, 0.0, 0.0], [0.0, 11.349, 0.0], [0.0, 0.0, 11.349]], "sites_fractional": [["O", 0.9296, 0.0543, 0.5229], ["Sc", 0.9918, 0.709, 0.6316], ["Sc", 0.3109, 0.3775, 0.4525], ["Sc", 0.6922, 0.9449, 0.8189], ["O", 0.7327, 0.6391, 0.0973], ["O", 0.9501, 0.6654, 0.0018], ["O", 0.4608, 0.0729, 0.0295], ["Sc", 0.7958, 0.3271, 0.1839], ["Sc", 0.1582, 0.718, 0.3721], ["Ta", 0.7768, 0.1637, 0.9679], ["O", 0.7789, 0.7989, 0.853], ["O", 0.4328, 0.4727, 0.3321], ["Sc", 0.1586, 0.8325, 0.8049], ["Ta", 0.052, 0.4142, 0.2854], ["O", 0.1373, 0.4063, 0.4233], ["O", 0.0628, 0.0549, 0.2413], ["O", 0.4417, 0.0416, 0.298], ["O", 0.7868, 0.0103, 0.6854], ["Sc", 0.4071, 0.6102, 0.186], ["O", 0.6413, 0.1289, 0.8747], ["Ta", 0.4142, 0.867, 0.6498], ["Sc", 0.6253, 0.2349, 0.579], ["O", 0.3007, 0.2905, 0.6071], ["O", 0.258, 0.6533, 0.0674], ["O", 0.6436, 0.5223, 0.4309], ["Ta", 0.5864, 0.3967, 0.3435], ["O", 0.0643, 0.1272, 0.685], ["Ta", 0.8946, 0.815, 0.9713], ["O", 0.1001, 0.6678, 0.7669], ["Sc", 0.8471, 0.1768, 0.4136], ["O", 0.233, 0.0852, 0.4985], ["O", 0.6269, 0.406, 0.6585], ["Ta", 0.6954, 0.5492, 0.6947], ["O", 0.6463, 0.4408, 0.1888], ["O", 0.0864, 0.7843, 0.1914], ["O", 0.9065, 0.2105, 0.0854], ["O", 0.6647, 0.8399, 0.4259], ["Sc", 0.0956, 0.9837, 0.5622], ["O", 0.1005, 0.1235, 0.9804], ["O", 0.3292, 0.1249, 0.8129], ["O", 0.2493, 0.9011, 0.975], ["O", 0.7201, 0.2869, 0.3468], ["Ta", 0.5466, 0.0769, 0.1681], ["O", 0.0283, 0.8831, 0.9165], ["O", 0.373, 0.5182, 0.5636], ["O", 0.6049, 0.9238, 0.1912], ["Sc", 0.2722, 0.0796, 0.9737], ["O", 0.074, 0.5808, 0.2819], ["O", 0.251, 0.1328, 0.1483], ["Sc", 0.4812, 0.2063, 0.8788], ["O", 0.837, 0.5823, 0.6171], ["O", 0.6038, 0.6551, 0.6132], ["Ta", 0.2442, 0.807, 0.1132], ["O", 0.5504, 0.6923, 0.2901], ["O", 0.5417, 0.8829, 0.7509], ["O", 0.7398, 0.3561, 0.0049], ["O", 0.4106, 0.7928, 0.1417], ["O", 0.3283, 0.4501, 0.135], ["O", 0.8702, 0.208, 0.8343], ["Sc", 0.446, 0.8507, 0.3073], ["O", 0.1316, 0.3317, 0.1583], ["O", 0.3235, 0.7458, 0.7269], ["O", 0.8608, 0.839, 0.1386], ["O", 0.9534, 0.2723, 0.3078], ["O", 0.3025, 0.4807, 0.7905], ["Sc", 0.7486, 0.6808, 0.4708], ["Ta", 0.331, 0.1255, 0.6413], ["Sc", 0.9363, 0.6449, 0.1753], ["Ta", 0.0642, 0.1746, 0.1271], ["O", 0.0444, 0.8685, 0.6782], ["O", 0.2632, 0.9553, 0.6823], ["Sc", 0.7, 0.7744, 0.2237], ["Ta", 0.3376, 0.2906, 0.1687], ["O", 0.4901, 0.2157, 0.694], ["Sc", 0.2369, 0.601, 0.6765], ["O", 0.5101, 0.305, 0.4678], ["Sc", 0.4302, 0.3962, 0.6929], ["O", 0.4319, 0.7985, 0.5001], ["O", 0.2899, 0.2535, 0.3267], ["O", 0.9037, 0.4663, 0.2025], ["Sc", 0.9759, 0.9048, 0.2764], ["O", 0.449, 0.0267, 0.5822], ["O", 0.3261, 0.6755, 0.3374], ["Sc", 0.3643, 0.456, 0.9509], ["O", 0.8355, 0.701, 0.3202], ["O", 0.4959, 0.2557, 0.2037], ["O", 0.6918, 0.1562, 0.1273], ["O", 0.6956, 0.5579, 0.8598], ["O", 0.8096, 0.0033, 0.9616], ["O", 0.5035, 0.5546, 0.0284], ["Ta", 0.7718, 0.9471, 0.4952], ["O", 0.2674, 0.8941, 0.2732], ["O", 0.1281, 0.6519, 0.5348], ["O", 0.3405, 0.2722, 0.9946], ["Sc", 0.2617, 0.0657, 0.3232], ["Ta", 0.9037, 0.1404, 0.6834], ["Sc", 0.4696, 0.6229, 0.4506], ["O", 0.8311, 0.992, 0.3435], ["O", 0.8295, 0.2527, 0.5845], ["O", 0.6861, 0.0932, 0.4918], ["O", 0.8482, 0.8059, 0.5543], ["O", 0.4964, 0.3793, 0.8642], ["O", 0.0701, 0.8699, 0.4216], ["Ta", 0.6627, 0.5122, 0.0224]]}, "structure_after_r2scan": {"lattice_angstrom": [[11.208, -0.019, -0.256], [-0.019, 11.405, -0.189], [-0.256, -0.189, 11.352]], "sites_fractional": [["O", 0.935, 0.0608, 0.5264], ["Sc", 0.9837, 0.7147, 0.6242], ["Sc", 0.3227, 0.3739, 0.4548], ["Sc", 0.7002, 0.9409, 0.8062], ["O", 0.7266, 0.6199, 0.083], ["O", 0.9463, 0.6531, 0.9935], ["O", 0.4649, 0.072, 0.0312], ["Sc", 0.79, 0.3238, 0.1795], ["Sc", 0.154, 0.7183, 0.3714], ["Ta", 0.7801, 0.1528, 0.9659], ["O", 0.7857, 0.7893, 0.829], ["O", 0.4371, 0.4749, 0.3396], ["Sc", 0.1584, 0.8329, 0.8051], ["Ta", 0.0528, 0.4134, 0.2828], ["O", 0.1525, 0.4163, 0.4162], ["O", 0.0606, 0.0497, 0.2327], ["O", 0.4511, 0.0424, 0.301], ["O", 0.7915, 0.0143, 0.679], ["Sc", 0.4054, 0.6051, 0.1962], ["O", 0.6406, 0.1187, 0.87], ["Ta", 0.4095, 0.8689, 0.6539], ["Sc", 0.6284, 0.2437, 0.5892], ["O", 0.3059, 0.2931, 0.6088], ["O", 0.258, 0.6497, 0.0693], ["O", 0.6651, 0.5168, 0.4342], ["Ta", 0.594, 0.3979, 0.3437], ["O", 0.0804, 0.1351, 0.6896], ["Ta", 0.8957, 0.8018, 0.9609], ["O", 0.0959, 0.6717, 0.7631], ["Sc", 0.8501, 0.1851, 0.4205], ["O", 0.2354, 0.0836, 0.4979], ["O", 0.6255, 0.4199, 0.6619], ["Ta", 0.6947, 0.5671, 0.6915], ["O", 0.6391, 0.4357, 0.1847], ["O", 0.0877, 0.7843, 0.1891], ["O", 0.9098, 0.2112, 0.0855], ["O", 0.6381, 0.8693, 0.4367], ["Sc", 0.0984, 0.9823, 0.5611], ["O", 0.102, 0.1114, 0.9718], ["O", 0.3365, 0.1277, 0.8168], ["O", 0.2582, 0.8969, 0.9828], ["O", 0.7224, 0.2849, 0.3401], ["Ta", 0.5535, 0.0746, 0.172], ["O", 0.034, 0.8707, 0.924], ["O", 0.3731, 0.5191, 0.5721], ["O", 0.6081, 0.9208, 0.1878], ["Sc", 0.2787, 0.0739, 0.9721], ["O", 0.0606, 0.5826, 0.2834], ["O", 0.2545, 0.1282, 0.1457], ["Sc", 0.4881, 0.2114, 0.8879], ["O", 0.8407, 0.5889, 0.629], ["O", 0.5978, 0.6656, 0.6011], ["Ta", 0.2478, 0.8041, 0.119], ["O", 0.5644, 0.693, 0.3131], ["O", 0.5405, 0.8785, 0.758], ["O", 0.7251, 0.3404, 0.9975], ["O", 0.4175, 0.7835, 0.1585], ["O", 0.3213, 0.4473, 0.1428], ["O", 0.8751, 0.199, 0.8402], ["Sc", 0.4629, 0.8583, 0.3223], ["O", 0.1316, 0.3226, 0.1608], ["O", 0.3195, 0.7485, 0.726], ["O", 0.8517, 0.8288, 0.1237], ["O", 0.954, 0.2835, 0.3202], ["O", 0.3031, 0.4848, 0.7952], ["Sc", 0.7196, 0.6964, 0.4463], ["Ta", 0.3318, 0.1299, 0.6463], ["Sc", 0.9238, 0.6347, 0.1661], ["Ta", 0.069, 0.1639, 0.1186], ["O", 0.0407, 0.8747, 0.6784], ["O", 0.262, 0.959, 0.6839], ["Sc", 0.6876, 0.7592, 0.1896], ["Ta", 0.3376, 0.2882, 0.1709], ["O", 0.4943, 0.228, 0.705], ["Sc", 0.23, 0.601, 0.676], ["O", 0.5183, 0.309, 0.4685], ["Sc", 0.4331, 0.4047, 0.7046], ["O", 0.4178, 0.8028, 0.5014], ["O", 0.2962, 0.2484, 0.328], ["O", 0.9039, 0.4577, 0.1857], ["Sc", 0.9674, 0.9024, 0.2693], ["O", 0.4522, 0.0303, 0.5958], ["O", 0.3202, 0.6672, 0.3402], ["Sc", 0.3519, 0.4604, 0.9617], ["O", 0.8189, 0.7096, 0.3038], ["O", 0.4979, 0.2523, 0.2063], ["O", 0.6978, 0.149, 0.1247], ["O", 0.6788, 0.5614, 0.8567], ["O", 0.8137, 0.9927, 0.9548], ["O", 0.4913, 0.5593, 0.0374], ["Ta", 0.7697, 0.9579, 0.4934], ["O", 0.2746, 0.8931, 0.279], ["O", 0.1242, 0.658, 0.5334], ["O", 0.3404, 0.272, 0.997], ["Sc", 0.2681, 0.0649, 0.3239], ["Ta", 0.9172, 0.1446, 0.6861], ["Sc", 0.4564, 0.6241, 0.4608], ["O", 0.8299, 0.9963, 0.344], ["O", 0.8418, 0.2606, 0.5948], ["O", 0.6915, 0.1103, 0.4908], ["O", 0.8393, 0.8086, 0.5364], ["O", 0.5046, 0.3898, 0.888], ["O", 0.0647, 0.8716, 0.4172], ["Ta", 0.6421, 0.493, 0.0047]]}, "run_times": ["r²SCAN and HSE06 on the channel's crystal in our DFT code (8 atoms): 8 s on 16 vCPUs (Intel Xeon).", "melt, quench and vibrations of the glass with PET-MAD, 6 runs (104 atoms): 848 to 2,731 s each on 4 vCPUs (AMD EPYC, Intel Xeon).", "r²SCAN relaxation of the glass in our DFT code, 6 runs (104 atoms): 116 to 658 s each on 16 vCPUs (AMD EPYC, Intel Xeon).", "levels of the glass in our DFT code, once with HSE06 and twice with dielectric-dependent PBE0, 6 runs (104 atoms): 251 to 586 s each on 16 vCPUs (AMD EPYC, Intel Xeon).", "melt and quench of the insulator on the channel with PET-MAD, 10 runs (273 atoms): 531 to 1,534 s each on 16 vCPUs (AMD EPYC, Intel Xeon).", "r²SCAN relaxation of the stack in our DFT code, 10 runs (369 atoms): 210 to 668 s each on 16 vCPUs (Intel Xeon)."]}